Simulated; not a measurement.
{"formula": "Nb4SiB", "space_group": "P4/mcc", "property": "optical response and colour of a metal", "method": {"name": "r²SCAN", "program": "dft", "known_error": "In our tests on 21 metals, its reflectance near 633 nm missed the measured one by 4 percentage points in the median, but by 19 to 28 in copper, TiN and AuAl₂, and in an earlier test by 38 in VN."}, "notes": ["The spectrum is that of independent particles, without local fields or spin–orbit coupling. The free electrons' damping isn't calculated, but taken as 0.1 eV. The transitions between bands are smeared by 0.1 eV, and their lifetimes, which would smooth peaks and dips, are left out.", "A reflectance is a flat surface's at normal incidence, and the colour is that of its mirror reflection in daylight. They and ε are means over polarisations. The film is free-standing and has that mean ε, and the sunlight is AM1.5G. The sphere is far smaller than the wavelength, and a value for a range is a mean over photon energy.", "The lowest plasmon is taken as the first energy at which ε₁ rises through zero with an ε₂ under 2, or under 5 if that zero is sharp. The strongest peak of energy loss can lie far higher. Over 8 eV ε₁ often grazes zero, so the plasmon can be many eV wide, and another zero could have counted. Its energy hasn't been tested against measurement."], "values": {"unscreened_plasma_energy_of_free_electrons_eV": 3.62, "least_unscreened_plasma_energy_over_polarisations_eV": 3.16, "polarisation_of_plasmon_and_onset": "along c", "lowest_plasmon_eV": 20.81, "interband_onset_eV": null, "reflectance_percent": {"450 nm": 53, "550 nm": 56, "633 nm": 59, "650 nm": 60}, "permittivity_at_633_nm": {"ε1": 1.9, "ε2": 29}, "interband_ε2": {"0.5 eV": 46, "0.75 eV": 43, "1 eV": 39, "1.25 eV": 35, "1.5 eV": 36, "2 eV": 28, "3 eV": 20, "5 eV": 12}, "colour_CIELAB": {"L*": 80, "a*": 1, "b*": 3, "C*": 4}, "sunlight_absorbed_by_an_opaque_piece_percent": 41, "daylight_through_a_10_nm_film_percent": 17, "width_of_hyperbolic_range_eV": 0.0, "absorption_of_a_small_sphere_in_water_um2_per_um3": {"400 to 700 nm": 11, "700 to 1350 nm": 3.5}, "mean_interband_ε2_from_800_to_2500_nm": 40}, "structure": {"cell": {"a": 5.987, "c": 5.019}, "sites": [["Nb", "8m", 0.1811, 0.3516, 0], ["Si", "2a", 0, 0, 0.25], ["B", "2c", 0.5, 0.5, 0.25]], "relaxed_in": "r²SCAN", "starting_structure": "a calculated one from the Alexandria database"}, "ground_state": {"method": "r²SCAN", "program": "dft", "energy_above_hull_meV_per_atom": 42, "magnetic_order": "none"}, "notes_on_the_results": {"notes": ["The free electrons' plasma energy is 3.62 eV (3.2 across c and 4.4 along c). The plasmon is given for light polarised along c, where the crystal conducts best. That polarisation's ε₁ first rises through zero at 0.70 eV, but with an ε₂ of 37 that is too damped to count as a plasmon. The lowest zero that is sharp, or has little loss, is the plasmon at 20.81 eV.", "For light polarised along c, the ε₂ of the transitions between bands is already over 1 at 0.3 eV, the lowest energy that is looked at, so no onset is given. A clear window, in which it stays under 1 just above the plasmon, is looked for only where the plasmon lies under 5 eV.", "At 633 nm, by axis, ε is 5.0 + 31i across c and −4.5 + 24i along c.", "The absorption of a small sphere of it in water has no strong, clear peak between 0.5 and 5 eV, but rises to 45 μm² per μm³ by 5 eV. The sphere's plasmon needs ε₁ near −3.5 and a small ε₂.", "From 3.59 eV to 4.22 eV, ε₁ is negative for one polarisation and positive for another, and that is the widest of several such stretches. But to count as hyperbolic it has to be larger in size than ε₂ in both, and no such range is 0.05 eV wide. Within that stretch it comes nearest at 3.96 eV, where ε is −1.0 + 13i across c and 1.0 + 14i along c."]}, "run_times": {"this_property": ["r²SCAN single point with independent-particle optics (12 atoms, 300 k-points, 150-point k-mesh for the optics, 155 bands, k·p interpolation between the k-points): 77 s on 4 vCPUs (AMD EPYC)."]}}